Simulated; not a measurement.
{"formula": "LaAgSi", "space_group": "P-6m2", "property": "relaxed structure and formation energy", "method": {"name": "r²SCAN", "program": "dft", "known_error": "On alloys and other crystals with few anions or none in our tests, it missed measured formation enthalpies by 0.05 eV per atom and volumes by 1.5% on average. Its competing phases and elements may have used any of our builds. Put on one zero, their energies agreed within 0.13 meV per atom in nine of ten, but about one magnetic run in fifty ended in another state."}, "notes": ["A learned potential took the relaxation's first steps, and DFT finished it. No distortion of lower symmetry was looked for, except any that an order of spins or orbitals brings, so the crystal may be unstable against one.", "The hull is built from a list of measured and predicted phases of these elements, in the same method. Most of those were relaxed by a learned potential and then loosely by DFT, which in a few left the potential's cell as it was.", "In our tests the cohesive energies of 22 transition metals missed by 0.4 eV per atom on average, and a compound carries its elements' errors in proportion.", "The states at the Fermi level are averaged over about 0.1 eV.", "The formation energy is relative to double hcp La, fcc Ag and diamond Si.", "The relaxed crystal is itself among the listed phases, one from the Materials Project."], "caution": "Some of these results are doubtful; see the notes after them.", "values": {"formation_energy_eV_per_atom": -0.581, "energy_above_hull_meV_per_atom": 42, "cohesive_energy_eV_per_atom": 4.4, "band_gap_eV": 0.0, "states_at_fermi_level_per_eV_per_atom": 0.5, "unenhanced_sommerfeld_coefficient_mJ_per_K2_per_mol_of_atoms": 1.18, "density_g_per_cm3": 6.39, "volume_Å3_per_atom": 23.8, "magnetic_order": "none", "dimensions_of_bonding": 3, "is_polar": false, "nearest_neighbours_Å": {"Ag–Si": 2.54, "La–Ag": 3.32}, "neighbours": {"La": "6 Ag at 3.32 Å and 6 Si at 3.32 Å", "Ag": "3 Si at 2.54 Å and 6 La at 3.32 Å", "Si": "3 Ag at 2.54 Å and 6 La at 3.32 Å"}, "lowest_mixture_of_other_formulas": [{"formula": "La3Ag2Si4", "space_group": "C2/m", "share_of_atoms": 0.75, "formation_energy_eV_per_atom": -0.699, "structure_is_from": "Alexandria"}, {"formula": "LaAg2", "space_group": "Imma", "share_of_atoms": 0.25, "formation_energy_eV_per_atom": -0.3, "structure_is_from": "the Materials Project"}], "energy_above_that_mixture_meV_per_atom": 19}, "structure": {"cell": {"a": 4.398, "c": 4.262}, "sites": [["La", "1a", 0, 0, 0], ["Ag", "1d", "1/3", "2/3", 0.5], ["Si", "1f", "2/3", "1/3", 0.5]], "relaxed_in": "r²SCAN", "before_relaxation": {"source": "a calculated one from the Materials Project", "space_group": "P-6m2", "cell": {"a": 4.424, "c": 4.226}, "sites": [["La", "1a", 0, 0, 0], ["Ag", "1d", "1/3", "2/3", 0.5], ["Si", "1f", "2/3", "1/3", 0.5]]}}, "notes_on_the_results": {"notes": ["The crystal lies 42 meV per atom above another structure of this formula, one built by analogy with a form of NdAgSi, in space group P6_3/mmc. That structure has a formation energy of −0.622 eV per atom and 23.7 Å³ per atom, and is listed with 6 atoms in its primitive cell. On its own mesh of k-points, that structure's gap is zero in r²SCAN.", "No lower state came from starting with parallel or opposed spins."]}, "run_times": {"relaxation_and_ground_state": ["r²SCAN single point, 8 runs: from 6 s (3 atoms, 8×8×8 k-mesh, light settings) to 36 s (6 atoms, 256 k-points, spin-polarised, light settings) on 4 vCPUs, summing to 2.4 min.", "r²SCAN relaxation, 2 runs (3 atoms, 4 steps): 13 s (9×9×9 k-mesh) and 51 s (3,600 k-points) on 4 vCPUs (Intel Xeon).", "r²SCAN single point with band energies (3 atoms, 9×9×9 k-mesh, bands at 255 k-points): 5 s on 4 vCPUs (AMD EPYC 9R45).", "Together these used 14 vCPU-minutes."]}}